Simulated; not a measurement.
{"formula": "La2PdPt3As4", "space_group": "P-4m2", "property": "band gap", "method": {"name": "HSE06, without phonons or spin–orbit coupling, but for the values that name the coupling", "program": "dft", "known_error": "In our tests HSE06 closed several narrow gaps, of up to 0.3 eV, and an optical one of 0.75 eV. A zero can also be false where the real crystal has a lower symmetry."}, "structure": {"cell": {"a": 4.489, "c": 9.818}, "sites": [["La", "2g", 0, 0.5, 0.2485], ["Pd", "1a", 0, 0, 0], ["Pt", "1b", 0.5, 0.5, 0], ["Pt", "2g", 0, 0.5, 0.6159], ["As", "1c", 0.5, 0.5, 0.5], ["As", "1d", 0, 0, 0.5], ["As", "2g", 0, 0.5, 0.8694]], "relaxed_in": "r²SCAN", "starting_structure": "a calculated one from the Alexandria database"}, "values": {"band_gap_eV": 0.0, "band_gap_with_spin_orbit_eV": 0.0}, "ground_state": {"method": "r²SCAN", "program": "dft", "energy_above_hull_meV_per_atom": 39, "band_gap_eV": 0.0, "band_gap_with_spin_orbit_eV": 0.0, "magnetic_order": "none"}, "notes_on_the_results": {"notes": ["When HSE06 is made self-consistent with spin–orbit coupling, there is still no gap."]}, "run_times": {"this_property": ["HSE06 single point with band energies (10 atoms, 72 k-points, bands at 7 k-points): 38 s on 16 vCPUs (AMD EPYC).", "r²SCAN+SOC single point with band energies (10 atoms, 128 k-points, with a search for the band edges over many further k-points): 64 s on 16 vCPUs (AMD EPYC).", "HSE06+SOC single point with band energies (10 atoms, 72 k-points, bands at 4 k-points): 3.5 min on 32 vCPUs (AMD EPYC).", "Together these used 2.3 vCPU-hours."]}}